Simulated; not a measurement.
{"formula": "Cr2Pd9Bi", "space_group": "P4/mmm", "property": "a calculation that gave no result", "of": {"calculation": "magnetocrystalline anisotropy", "settings": {"functional": "r2SCAN", "self-consistent": false}}, "method": {"name": "magnetocrystalline anisotropy, for the crystal as relaxed in r²SCAN", "program": "dft"}, "notes": ["The remaining notes are on the crystal's structure and ground state.", "r²SCAN puts the magnetic metals Cr, Fe and Co too low in energy beside many of their compounds, so one that has been made can seem unstable, most of all where that element is among its competing phases.", "r²SCAN can give a metal moments that are too large, or that the real one lacks, and can choose the wrong order."], "structure": {"cell": {"a": 3.977, "c": 11.801}, "sites": [["Cr", "2g", 0, 0, 0.3429], ["Pd", "1c", 0.5, 0.5, 0], ["Pd", "2e", 0, 0.5, 0.5], ["Pd", "2h", 0.5, 0.5, 0.3386], ["Pd", "4i", 0, 0.5, 0.1786], ["Bi", "1a", 0, 0, 0]], "relaxed_in": "r²SCAN", "starting_structure": "a calculated one from the Alexandria database"}, "ground_state": {"method": "r²SCAN", "program": "dft", "energy_above_hull_meV_per_atom": 10, "magnetic_order": "antiferromagnetic"}, "notes_on_the_results": {"notes": ["The anisotropy is not settled, since the finest k-mesh gives K = −0.11 MJ/m³, but only to within about 0.42. Spin–orbit coupling is added to the collinear state by second variation. In r²SCAN the spin moments within atomic spheres are Cr ±3.43 μB. The finest k-mesh has 3,969 points, with 203 empty bands and a smearing of 0.1 eV."]}, "run_times": {"this_calculation": ["r²SCAN single point with force-theorem magnetic anisotropy, 3 runs (24 atoms, 147 k-points, spin-polarised): from 2.5 min to 19 min (3,969-point k-mesh for the non-self-consistent bands) on 16 vCPUs (AMD EPYC), summing to 27 min.", "pymatgen, Ewald sums of magnetic dipoles: 1 s on 4 vCPUs (AMD EPYC).", "Together these used 7.3 vCPU-hours."]}}